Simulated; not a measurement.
{"film": "amorphous Ga–Zn oxide (Ga:Zn = 1:1)", "defect": "one F in place of an O", "series": "F atoms in place of O in amorphous Ga–Zn oxide (Ga:Zn = 1:1), from site to site", "method": "Plane-wave PAW DFT in our DFT code, at the one k-point (¼, ¼, ¼) and at the film's own fixed lattice. r²SCAN found the structures, with the middle of a smooth cutoff at 330 eV in the searches and then at 540 eV. HSE06, DD-PBE0 and HISS are single points at those structures, at 510 eV. DD-PBE0 has 1/ε∞ = 0.306 of exact exchange, by the film's calculated ε∞, and HISS is a double range-separated hybrid. An even number of electrons was relaxed without spin, and then tested for a lower magnetic state in r²SCAN, but not in the hybrids. \"HSE06, relaxed\" is no single point, but has each structure converged again in HSE06. At each charge DFT relaxed starting structures about the site. Where a first round of those gave a form of the wanted sort, with an even number of electrons, a learned potential proposed more. The lowest form of that sort was taken, which needn't be the lowest in the cell. Where hops were searched, it then settled, step by step, into any lower minimum that it reaches with its charge kept, either over less than 0.2 eV or, if that minimum is no hop away, by a way no higher than its lowest hop. The film wasn't annealed about it. At +1 it's the ion F⁻ at the chosen O's site, or within 2.5 Å of it. At −1, r²SCAN searched for a form that traps two further electrons on metals, of which one lies within 4.2 Å of that site or of the ion. Where there is none, or the level (+1/−1) lies over the conduction edge, it's a shallow donor as far as this search shows, and any such trap is at most metastable. Its starts had the ion at or beside its site, so that form and level are for an ion that has had no time to diffuse away. Parting into a neutral vacancy and a distant ion is often lower, and is estimated apart, where both were calculated. That adds the vacancy's formation energy to that of the added ion that is its cell's lowest in r²SCAN, with no interaction or barrier. Charge 0 wasn't searched, since all three traps of one electron that we tested gave it to the band in a larger cell. A formation energy has the Fermi level at the same method's conduction edge, counts F from ½F₂ and O from ½O₂ at rest, and has Kumagai and Oba's correction for a charge's images. A level (q/q′) is the Fermi level at which those charges' lowest forms tie. Unless they say otherwise, levels are counted from the same method's conduction edge in the perfect cell, with its atoms at rest, so a positive one is in the band. The valence edge is that cell's highest filled level, and a level under it means that the holes would rather be in the band. Two charges' forms may lie at different places, and what is calculated from both then includes the energy of that move. The edges are from a 2×2×2 mesh through Γ. Electrons that spread over more than a quarter of the atoms are the band's, and give no value. Atoms' charges and spins, lengths and harmonic wavenumbers are r²SCAN's, the last with all but the defect's own atoms held. A free energy adds the ideal gases, those atoms' modes and an O₂'s spin states, less the chosen O's three modes for each O of the film that those atoms include or replace, and no other change in the film's vibrations or edges. To see whether the glass itself had relaxed, each of r²SCAN's forms was undone and relaxed, which can miss a gain. A form one hop away wasn't, and may include one. It's the end of a hop that was recorded, and others may end lower. In, Ga and Zn count as bonded to O, F or N within 2.65, 2.35 and 2.5 Å, and to Cl within 0.35 more. Two anions are bonded within 2.1 Å, or 2.3 with Cl. A metal's count of O leaves out an added O₂. Its bond to O is broken or made if it passes that length by 0.15 Å on both sides. Coordinates are in Å from the middle of the defect's anions, or from the O that has most of a lone hole, as are a form's distances to the chosen site and to other forms. The film's change leaves out any atom that is added or taken out, with its bonds.", "film's_making": "The film is modelled by 8 cubic, periodic and stoichiometric cells of 162 atoms, with no surface and no hydrogen of their own. A learned potential cooled each from a melt, at 10 K/ps from 1,900 to 700 K, at no pressure. r²SCAN relaxed the cells to zero pressure, though a cube keeps a shear stress of about 1 GPa, and aged them: it put a vacancy (neutral, and +2) or a proton at each O, or a hydride beside each metal atom, relaxed, undid that and relaxed again, and kept any form that was over 0.04 eV lower with no O–O or metal–metal bond. A wider search can still find lower ones. A sputtered or ALD film isn't made so, and its structure may differ.", "known_errors": "At 30 sites of ten such defects in three compositions, r²SCAN's search was repeated with up to twice the starts and other random shakes. Of their 55 forms, 51 kept their energy within 0.05 eV. The other four differed by 0.3 to 0.5 eV (20 to 35% of r²SCAN's mean gap), two each way, so a search can miss a lower form. The two that fell were among the five traps beside F or Cl, so the level (+1/−1) may well be too high, there by 0.15 eV. In cells four times as large, relaxed again in r²SCAN at the lower cutoff and with no new search, 55 formation energies moved by 0.13 eV, and 39 levels by 0.12 (root mean squares; both about 9% of that gap). Those of charged added O, of two holes and of two trapped electrons moved by up to 0.5. At the same structures, 16 r²SCAN levels differed in VASP by 0.04 eV, and 47 formation energies by 0.08 (root mean squares; 3 and 6% of that gap). From each method's conduction edge, 27 two-electron levels of added O, and of N, F or Cl in an O's place, lay on average 0.60 eV higher in r²SCAN than in the RPA with G₀W₀'s edge, and 0.42 higher in HSE06 (20 and 14% of G₀W₀'s gap). DD-PBE0's and HISS's differed from the RPA's by 2 and 4% of it (root mean squares).", "lab_check": "No energy or level of this defect in an amorphous film was compared with a measurement, so those and their trends with composition are unchecked. In crystals, the enthalpies of making ZnF₂ and GaF₃ from their metals' oxides and F₂, with O₂ given off, were compared with measured ones, at 298 K and with r²SCAN's harmonic modes. HSE06's were 2.5% off (0.05 eV for each F; a root mean square), within our bar of 0.2 eV, r²SCAN's and DD-PBE0's 3%, and HISS's 6%. In crystalline In₂O₃ and ZnO, r²SCAN's search found no form that traps further electrons. That agrees with measured films of In₂O₃ and (Mg,Zn)O, in which F is a shallow donor, though most of their F gives no carrier. HSE06's gap of amorphous InGaZnO₄ is 21% under measured ones, and DD-PBE0's and HISS's are 8 to 9% over.", "cell": {"atoms": "Ga36 Zn36 O90", "side_Å": 12.66, "film's_density_g/cm³": 5.17}, "site": "cell 6, site 107 (Ga2Zn), an O that was chosen at random, apart from its cell's others", "that_O_in_the_perfect_film": {"its_metals_(and_how_many_O_each_has)": "Ga at 1.80 Å (4 O), Ga at 1.83 Å (4 O), Zn at 1.95 Å (4 O)", "Bader_charge_e": -1.31, "electron's_potential_energy_over_the_mean_at_O_eV": -0.08, "atoms_within_3.5_Å_of_it_xyz": "O 0.00 0.00 0.00; Ga -1.33 -1.22 -0.07; Ga -0.51 1.61 0.70; Zn 1.71 -0.91 -0.22; O 1.31 2.18 0.71; O -1.61 -1.45 -1.88; O -2.78 -0.41 0.66; O 2.82 0.32 -1.15; O 0.12 -0.86 2.94; O -0.83 -2.95 0.46; O 1.40 -1.91 -2.04; O -0.98 3.04 -0.40; O -1.41 1.81 2.27; Ga -0.12 -1.41 -2.93; O 2.16 -2.31 1.10"}, "cell's_gap_eV": {"r²SCAN": 1.76, "HSE06": 2.97, "DD-PBE0": 4.23, "HISS": 3.91, "HSE06, relaxed": 2.98}, "calculated_static_permittivity_in_the_correction": 10.8, "charges": [{"charge": "+1", "starting_structures": "21", "it_is": "a fluoride ion", "its_anions": [{"atom": "F", "its_metals_(and_how_many_O_each_has)": "Ga at 1.91 Å (4 O), Zn at 2.00 Å (3 O), Ga at 2.34 Å (4 O)", "Bader_charge_e": -0.8}], "from_the_chosen_site_Å": 0.44, "film's_change": {"furthest_move": "O by 0.95 Å", "move_over_0.5_Å": "2 O", "bonds_broken": "2 Ga–O", "bonds_made": "1 Ga–O"}, "atoms_within_3.5_Å_xyz": "F 0.00 0.00 0.00; Ga -1.57 -1.06 0.17; Zn 1.75 -0.97 0.06; Ga -1.02 1.76 1.16; O 0.90 2.14 1.04; O -2.25 0.32 1.15; O -1.77 -1.23 -1.63; O 1.25 -1.81 -1.77; O 2.69 0.39 -0.81; Ga -0.25 -1.26 -2.64; O -0.93 -2.73 0.78; O -0.05 -0.59 3.25; O 2.02 -2.20 1.48; Ga 1.56 2.93 -0.53; O -1.31 3.20 0.01", "its_own_atoms'_wavenumbers_cm⁻¹": [476, 309, 172], "formation_energy_eV": {"r²SCAN": -0.5, "HSE06": -0.19, "DD-PBE0": 0.32, "HISS": 0.18, "HSE06, relaxed": -0.18}, "of_which_the_images'_correction_in_r²SCAN_eV": 0.14, "to_add_for_a_free_energy_eV": {"against": "1 bar of F₂ and 0.2 bar of O₂", "100 °C": -0.07}}, {"charge": "−1", "starting_structures": "41, of which 23 shared their charge with a band, or had no bond to hold it", "it_is": "a fluoride ion, with two electrons trapped near it", "its_anions": [{"atom": "F", "its_metals_(and_how_many_O_each_has)": "Ga at 2.04 Å (4 O), Zn at 2.07 Å (3 O)", "Bader_charge_e": -0.82}], "trapped_electrons": {"of_the_highest_filled_level": "Zn with 3 O has 22% (and gains 0.48 e), Ga with 3 O has 21% (and gains 0.62 e)", "closest_of_those_metals": "Zn–Ga at 2.34 Å, against 3.06 in the perfect film"}, "from_the_chosen_site_Å": 1.5, "film's_change": {"furthest_move": "O by 0.95 Å", "move_over_0.5_Å": "1 O, 1 Ga and 1 Zn", "bonds_broken": "2 Ga–O and 1 Zn–O", "bonds_made": "1 Ga–O"}, "atoms_within_3.5_Å_xyz": "F 0.00 0.00 0.00; Ga -0.60 0.61 1.86; Zn -0.65 1.69 -0.99; Ga -0.45 -2.17 1.18; O 1.34 1.03 1.90; O -0.99 2.20 0.91; O 1.33 1.83 -1.41; O -1.21 -2.38 -0.56; Ga 2.02 1.81 0.33; O -1.67 -0.96 1.96; O -2.02 0.73 -1.81; Zn 1.86 -1.88 0.96; Ga 0.14 -2.26 -1.76; O 0.26 -0.88 -2.98; O 3.12 -0.73 0.13; Zn 1.67 0.40 -2.88; O 1.71 -2.86 -1.04", "its_own_atoms'_wavenumbers_cm⁻¹": [334, 302, 217], "trapped_electrons'_Kohn–Sham_level_from_the_conduction_edge_eV": {"r²SCAN": -0.15, "HSE06": -0.74, "DD-PBE0": -1.79, "HISS": -1.22, "HSE06, relaxed": -0.83}, "formation_energy_eV": {"r²SCAN": 0.81, "HSE06": 0.66, "DD-PBE0": 0.19, "HISS": 0.47, "HSE06, relaxed": 0.64}, "of_which_the_images'_correction_in_r²SCAN_eV": 0.12, "to_add_for_a_free_energy_eV": {"against": "1 bar of F₂ and 0.2 bar of O₂", "100 °C": -0.07}}], "between_the_charges'_forms_in_r²SCAN_Å": {"+1 and −1": 1.4}, "levels_from_the_conduction_edge_eV": {"(+1/−1)": {"r²SCAN": 0.66, "HSE06": 0.43, "DD-PBE0": -0.06, "HISS": 0.14, "HSE06, relaxed": 0.41}}, "stablest_of_these_charges_at_the_conduction_edge,_before_any_hop": {"r²SCAN": "+1", "HSE06": "+1", "DD-PBE0": "−1", "HISS": "+1", "HSE06, relaxed": "+1"}, "those_methods_agree_on_it": false, "formation_energy_of_this_site's_bare_vacancy,_before_any_settling_elsewhere,_by_charge_eV": {"+2": {"r²SCAN": 4.33, "HSE06": 4.75, "DD-PBE0": 5.89, "HISS": 5.85, "HSE06, relaxed": 4.77}, "0": {"r²SCAN": 3.64, "HSE06": 3.49, "DD-PBE0": 3.62, "HISS": 3.9, "HSE06, relaxed": 3.49}}, "energy_of_filling_it_from_½F₂,_with_electrons_at_the_conduction_edge_eV": {"from charge 0 to +1": {"r²SCAN": -4.14, "HSE06": -3.68, "DD-PBE0": -3.3, "HISS": -3.72, "HSE06, relaxed": -3.67}, "from charge +2 to +1": {"r²SCAN": -4.83, "HSE06": -4.94, "DD-PBE0": -5.57, "HISS": -5.67, "HSE06, relaxed": -4.94}}, "if_it_parts_into_that_vacancy_and_a_distant_ion": {"added_ions_compared_in_this_cell": 2, "formation_energy_of_the_lowest_at_−1_eV": {"r²SCAN": -3.48, "HSE06": -3.49, "DD-PBE0": -4.07, "HISS": -4.06, "HSE06, relaxed": -3.5}, "its_sum_with_the_neutral_vacancy's_eV": {"r²SCAN": 0.16, "HSE06": 0.0, "DD-PBE0": -0.45, "HISS": -0.16, "HSE06, relaxed": -0.02}, "that_sum_over_the_searched_form_at_−1_eV": {"r²SCAN": -0.66, "HSE06": -0.66, "DD-PBE0": -0.65, "HISS": -0.63, "HSE06, relaxed": -0.65}, "level_(+1/−1)_with_that_sum,_from_the_conduction_edge_eV": {"r²SCAN": 0.33, "HSE06": 0.1, "DD-PBE0": -0.39, "HISS": -0.17, "HSE06, relaxed": 0.08}}, "notes": ["At charge −1, in r²SCAN, the highest filled level lies over the conduction edge or within 0.3 eV of it, so in a larger cell the band may take its electrons.", "In r²SCAN, HSE06, HISS and relaxed HSE06 it's a shallow donor here, unless the ion can leave its site behind, and this form at −1 is at most metastable."], "note_on_the_runs": "A run of rough relaxations has up to four, with the time of all and the steps of the longest.", "run_times": ["rough r²SCAN relaxations of a search, in our DFT code, 22 runs (162 atoms): 56 to 2,675 s each on 4 vCPUs (AMD EPYC, Intel Xeon).", "relaxations with a learned potential, and not DFT (162 atoms): 6 s on one shared H100.", "r²SCAN relaxation and single point, in our DFT code, 3 runs (162 atoms): 147 to 550 s each on 8 vCPUs (AMD EPYC, Intel Xeon).", "single points in HSE06, DD-PBE0, HISS, with the search for lower states, in our DFT code, 3 runs (162 atoms): 37 to 62 s each on one H100.", "HSE06 relaxation and single point, in our DFT code, 3 runs (162 atoms): 20 to 21 s each on one H100.", "r²SCAN force constants by finite differences, in our DFT code, 3 runs (162 atoms): 206 to 477 s each on 8 vCPUs (Intel Xeon).", "the molecule F₂ in each method, with its modes, in our DFT code (2 atoms): 326 s on 8 vCPUs (Intel Xeon).", "the molecule O₂ in each method, in our DFT code (2 atoms): 79 s on one H200.", "single points in r²SCAN, HSE06, DD-PBE0, HISS, with the search for lower states, in our DFT code (162 atoms): 131 s on one H100.", "single points in HSE06, with the search for lower states, in our DFT code (162 atoms): 38 s on one H100."]}